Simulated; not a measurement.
{"formula": "Ca3Zn4Al7", "space_group": "C2/m", "property": "Bader charges", "method": {"name": "r²SCAN, with Bader's analysis of the density", "program": "our DFT code", "known_error": "In our tests on over 100 crystals, our DFT code's and VASP's mean charges of an element differed by 0.01 e in the median, and by about 0.3 e at most, in perchlorates, where our DFT code's match a calculation with all the electrons."}, "notes": ["Sites are numbered by element in the order of the structure's list, and are given only where an element's atoms differ by 0.05 e or more.", "A Bader charge is not an oxidation state: in a salt it's usually smaller, and in an alloy it also counts how the atoms share the space.", "Our own script averages the atoms' charges, and gives any maximum of the density on a bond between two like atoms of a non-metal or metalloid to those atoms.", "Electrons between the atoms, as in an electride, count as an atom's unless the density has a maximum there."], "structure": {"cell": {"a": 15.932, "b": 4.244, "c": 9.896, "beta": 127.03}, "sites": [["Ca", "2a", 0, 0, 0], ["Ca", "4i", 0.3073, 0, 0.3021], ["Zn", "4i", 0.1272, 0, 0.8427], ["Zn", "4i", 0.3419, 0, 0.7267], ["Al", "2c", 0, 0, 0.5], ["Al", "4i", 0.1571, 0, 0.4261], ["Al", "4i", 0.3323, 0, 0.9809], ["Al", "4i", 0.4934, 0, 0.6997]], "relaxed_in": "r²SCAN", "starting_structure": "a calculated one from the Alexandria database"}, "values": {"mean_charges_e": {"Ca": 1.32, "Zn": -1.39, "Al": 0.23}, "charges_of_unlike_sites_e": {"Ca1": 1.36, "Ca2": 1.3, "Zn1": -1.31, "Zn2": -1.46, "Al1": 0.01, "Al2": 0.26, "Al3": 0.38, "Al4": 0.15}, "mean_basin_volumes_Å3": {"Ca": 13.8, "Zn": 24.6, "Al": 18.2}}, "ground_state": {"method": "r²SCAN", "program": "our DFT code", "energy_above_hull_meV_per_atom": 47, "magnetic_order": "none"}, "run_times": {"this_property": ["Our DFT code, r²SCAN single point with Bader charges (14 atoms, 375 k-points): 18 s on 16 vCPUs (AMD EPYC)."]}}